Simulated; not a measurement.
{"property": "formation energy and charge levels of a defect in a 2D semiconductor or insulator", "host": "monolayer MoTe₂ (2H)", "formula": "MoTe2", "defect": "an adatom of Cu", "symbol": "Cu_ad", "series": ["Adatoms on monolayer MoTe₂, with what is put in changing", "Monolayers with Cu as an adatom, with the host changing"], "method": "Plane-wave PAW DFT in our DFT code, on a free-standing monolayer that repeats only in its plane, with no symmetry and no vibrations. r²SCAN+rVV10 made 111 rough relaxations in a cell of 36 sites at one k-point, from different sites, remade bonds, random moves and net spins, and from the lowest neutral shapes among 120 relaxations in the learned potential PET-MAD and in another. r²SCAN+rVV10 relaxed the lowest few at each charge in the main cell of 108 sites at Γ, and HSE06, which has no dispersion here, relaxed the lowest few of those, and each charge's shape at the next. r²SCAN+rVV10 also tried HSE06's lowest. rev-vdW-DF2 relaxed only r²SCAN+rVV10's lowest, or failing that HSE06's. Each of these three functionals has its own lattice, which is held. Forces were brought under 0.025 eV/Å. The charges from −2 to +2 were tried. The screened hybrid is a single point on HSE06's structure. It is r²SCAN with a share of exact exchange that follows the sheet's calculated screening, from 5% at short range to 100% at long range. Spin–orbit coupling is only in the values that name it, which are single points with any moment along the normal. Each listed charge's lowest state in the main cell was tested by our DFT code's search for lower electronic states. A charged cell is corrected to a lone defect by our own form of the dielectric-slab correction (after Komsa and others, Phys. Rev. X 4, 031044), with r²SCAN+rVV10's static polarisabilities and the far atoms' potentials.", "lab_check_and_known_error": "This kind missed its lab check for levels, sites and ionisation energies, and passed it for the type of doping. The levels were measured by tunnelling in Mo and W dichalcogenides on substrates, while these sheets are free, and are themselves uncertain by 0.1 to 0.35 eV. With spin–orbit shifts added, HSE06's one-electron levels missed 21 measured depths by 0.30 eV on average (14% of the gap, against a mark of 10%), mostly by being shallower, and ordered 87% of clearly different pairs rightly. Its charge transition levels missed 12 by 0.29 eV (15%), the screened hybrid's by 0.27 (14%), and both ordered only 55% rightly. HSE06 had the measured type of doping in 24 of 26 cases, and the site, shape or spin in 10 of 14, some of them measured on thicker crystals, and two hosts' ionisation energies missed by 3% on average. Before doubtful measurements were set aside those were 25 of 29, 10 of 15 and, for three hosts, 6%. No formation energy was checked against a measurement. In r²SCAN+rVV10, and mostly in Mo and W dichalcogenides, a cell about twice as large moved formation energies and levels by 0.02 eV on average (under 1% of the mean energy or gap), though a shallow carrier's can move by 0.2. In that functional VASP repeated 49 formation energies to 0.02 eV on average (0.7% of their mean size), and 99 levels to under 0.01 eV (0.3% of the gap). In 59 cases from across this kind, a search with three times the starts found an HSE06 state that was over 0.1 eV lower (4% of a typical gap) at 10 of 195 charges, by up to 0.85 eV, though at none in a Mo or W dichalcogenide.", "definitions": "A defect counts as named while its guests stay near their sites and no other atom leaves its own by most of a bond. Other defects of the same atoms, such as swaps, weren't searched in full. Charge transition levels are thermodynamic, between the lowest shapes and spins found at each charge, and include the weakly screened energy of charging a sheet in vacuum. Of the band gaps, only the screened hybrid's and G₀W₀'s have that energy too, so a level just beyond another method's edge (a negative depth) can be inside a free sheet's gap. The screened hybrid's depths can be a few tenths of an eV too large, as its gap is mostly wider than G₀W₀'s and lacks spin–orbit coupling. A substrate or a dielectric would narrow the gap, and make donors and acceptors shallower. A carrier spreads over the cell if its mean weight on the outer half of the atoms is over 60% of that on all. A charge that is only such a carrier isn't counted, and a method that doesn't hold a charge has no value for its levels. A defect that is positive at mid-gap acts as a donor, and one that is negative as an acceptor, while a neutral one may still be a deep trap. There two charges are given where a level lies within 0.1 eV, and a neutral defect's spread carrier counts as given up. The screening length is 2π times the in-plane polarisability. One-electron levels are Kohn–Sham eigenvalues above that method's valence band, aligned by the far atoms with no charge correction. They're among the ten bands on either side of the last filled one, less those that spread over the cell. Without spin or spin–orbit coupling each holds two electrons. HSE06's solid reservoirs have r²SCAN+rVV10's cells, which are scaled to its own minimum unless they hold layers, chains or molecules. In a limit that is rich in one of the host's elements, the monolayer sets the other's, and no further compound is considered. A method in which the monolayer is unstable against its elements has no such limits. Heights count from the bent sheet, and nearest atoms are in Å from the defect's middle, with z along the normal. Moments are Hirshfeld's. A small v is a vacancy.", "notes": ["In r²SCAN+rVV10 neutral Cu_ad is metastable, since the same atoms are lower as another defect, which is described at the end. No barrier between them was calculated, and no other neutral value is of that form.", "Cu_ad(-1) has another spin within 0.05 eV in HSE06, so its spin is undecided.", "Cu_ad(-1) has opposed moments in HSE06, which favours them, so it may be a broken-symmetry stand-in for the true spin state. Its largest moment is 0.9 μB there, and 0.6 in r²SCAN+rVV10.", "Cu_ad(-1) ended with another shape in rev-vdW-DF2 than it started with.", "At the charge +2, r²SCAN+rVV10 didn't hold a further hole at the defect.", "In HSE06 the level to the charge -2 lies well inside the conduction band, and isn't listed.", "In HSE06 and the screened hybrid the charge -1 is stable over less than 0.15 eV, which is within the method's error."], "host_values": {"lattice_constants_Å": {"HSE06": [3.512], "r²SCAN+rVV10": [3.54], "rev-vdW-DF2": [3.538]}, "bonds_in_HSE06_Å": {"Mo–Te": [2.7]}, "band_gap_eV": {"HSE06": 1.57, "screened hybrid": 1.9, "r²SCAN+rVV10": 1.17, "rev-vdW-DF2": 1.11, "r²SCAN+rVV10 with spin–orbit coupling": 1.04, "G₀W₀ from r²SCAN, on HSE06's structure": 1.67}, "valence_band_from_the_vacuum_eV": {"HSE06": -5.22, "screened hybrid": -5.4, "r²SCAN+rVV10": -5.08, "rev-vdW-DF2": -5.08, "r²SCAN+rVV10 with spin–orbit coupling": -4.95}, "static_screening_length_in_r²SCAN+rVV10_Å": 67.6, "carriers_trapped_by_the_perfect_sheet": {"about": "In the same cells and methods, the sheet with no defect was searched for a pair of holes or of electrons that traps itself, from joined atoms and broken bonds, and in HSE06 for a single carrier, from a few distortions. A positive depth means that they are lower trapped than in the band, and a negative one that the state is metastable. No barrier to trapping was calculated, and none of this was checked against a measurement.", "states": [{"carriers": "an electron", "structure_in_HSE06": "No bond is made or broken. The largest moment is 0.78 μB, on Mo.", "transition": "(0/-1)", "below_the_conduction_band_eV": {"HSE06": -0.06, "screened hybrid": 0.02}}, {"carriers": "two electrons", "structure_in_HSE06": "No bond is made or broken. The largest moment is 0.80 μB, on Mo.", "transition": "(0/-2)", "below_the_conduction_band_eV": {"HSE06": -0.33, "screened hybrid": -0.24}}]}, "formation_energy_eV_per_formula_unit": {"HSE06": -1.0, "r²SCAN+rVV10": -0.66, "rev-vdW-DF2": -0.53}}, "formation_energy_when_neutral_eV": {"caution": "Some of these results are doubtful; see the notes after them.", "from fcc Cu": {"HSE06": 2.03, "r²SCAN+rVV10": 2.36, "rev-vdW-DF2": 2.24}, "notes_on_the_results": {"caution": ["At the charge 0 the same atoms were 0.4 eV lower as another defect, in r²SCAN+rVV10, which isn't counted."]}}, "energy_released_as_the_free_neutral_atom_joins_the_sheet_eV": {"HSE06": 1.05, "r²SCAN+rVV10": 1.77, "rev-vdW-DF2": 1.36}, "charge_with_the_Fermi_level_at_mid_gap": {"HSE06": "+1", "screened hybrid": "+1", "r²SCAN+rVV10": "+1", "rev-vdW-DF2": "+1 or 0"}, "charges_stable_within_the_gap": {"HSE06": [1, 0, -1], "screened hybrid": [1, 0, -1]}, "charge_transition_levels": [{"transition": "(+1/0)", "caution": "Some of these results are doubtful; see the notes after them.", "from_the_vacuum_eV": {"HSE06": -4.31, "screened hybrid": -4.32, "r²SCAN+rVV10": -4.37, "rev-vdW-DF2": -4.47, "r²SCAN+rVV10 with spin–orbit coupling": -4.36}, "above_the_valence_band_eV": {"HSE06": 0.9, "screened hybrid": 1.08, "r²SCAN+rVV10": 0.71, "rev-vdW-DF2": 0.61, "r²SCAN+rVV10 with spin–orbit coupling": 0.59}, "below_the_conduction_band_eV": {"HSE06": 0.67, "screened hybrid": 0.82, "r²SCAN+rVV10": 0.47, "rev-vdW-DF2": 0.5, "r²SCAN+rVV10 with spin–orbit coupling": 0.45}, "notes_on_the_results": {"caution": ["At the charge 0 the same atoms were 0.4 eV lower as another defect, in r²SCAN+rVV10, which isn't counted."]}}, {"transition": "(0/-1)", "caution": "Some of these results are doubtful; see the notes after them.", "from_the_vacuum_eV": {"HSE06": -3.79, "screened hybrid": -3.68, "r²SCAN+rVV10": -3.73, "rev-vdW-DF2": -3.78, "r²SCAN+rVV10 with spin–orbit coupling": -3.71}, "above_the_valence_band_eV": {"HSE06": 1.43, "screened hybrid": 1.72, "r²SCAN+rVV10": 1.35, "rev-vdW-DF2": 1.3, "r²SCAN+rVV10 with spin–orbit coupling": 1.23}, "below_the_conduction_band_eV": {"HSE06": 0.14, "screened hybrid": 0.18, "r²SCAN+rVV10": -0.17, "rev-vdW-DF2": -0.19, "r²SCAN+rVV10 with spin–orbit coupling": -0.19}, "notes_on_the_results": {"caution": ["In the screened hybrid the perfect sheet's own level for trapped electrons is deeper than this one or within 0.2 eV of it, so in this step the defect holds them little better, if at all. At the charge 0 the same atoms were 0.4 eV lower as another defect, in r²SCAN+rVV10, which isn't counted."]}}], "agreement_of_the_methods": "HSE06, r²SCAN+rVV10 and rev-vdW-DF2 agree on the sign of the formation energy from the elements, and span 0.33 eV, or 14% of the largest. HSE06, screened hybrid, r²SCAN+rVV10 and rev-vdW-DF2 agree on its charge at mid-gap, though a level lies close to there. From the vacuum, the 4 functionals' (+1/0) levels span 0.16 eV, or 10% of HSE06's gap. From the vacuum, the 4 functionals' (0/-1) levels span 0.11 eV, or 7% of HSE06's gap.", "states": [{"charge": 1, "method": "HSE06", "net_spin_μB": 0, "structure": "One Cu lies 1.23 Å beyond the sheet's outer plane of atoms, in line with a site of Mo along the normal, with 3 Te at 2.49 Å and 1 Mo at 2.94 Å.", "Bader_charges_e": ["Cu +0.29"], "one_electron_levels_in_the_gap_eV": {"HSE06": ["1.42: empty, 61% on Mo, 22% on Te, 17% on Cu"], "r²SCAN+rVV10 with spin–orbit coupling": ["0.93 (×2): empty"]}, "charge_correction_eV": 0.69, "nearest_atoms": ["Cu 0.00 0.00 3.08", "Te 0.00 2.17 1.85", "Te 1.88 -1.08 1.86", "Te -1.88 -1.09 1.86", "Mo 0.00 0.00 0.14"]}, {"charge": 0, "method": "HSE06", "net_spin_μB": 1, "structure": "One Cu lies 1.31 Å beyond the sheet's outer plane of atoms, in line with a site of Mo along the normal, with 3 Te at 2.51 Å and 1 Mo at 3.04 Å.", "largest_moments_μB": ["Mo 0.72", "Cu 0.14"], "Bader_charges_e": ["Cu +0.20"], "one_electron_levels_in_the_gap_eV": {"HSE06": ["0.93: up, filled, 64% on Mo, 23% on Te, 13% on Cu"], "r²SCAN+rVV10 with spin–orbit coupling": ["0.80: filled"]}, "nearest_atoms": ["Cu 0.00 0.00 3.15", "Te 0.00 2.15 1.84", "Te 1.86 -1.07 1.84", "Te -1.86 -1.07 1.84", "Mo 0.00 0.00 0.11"], "next_states_found": [{"higher_by_eV": {"HSE06": 0.04}, "net_spin_μB": 1, "structure": "One Cu lies 1.17 Å beyond the sheet's outer plane of atoms, in line with a site of Mo along the normal, with 3 Te at 2.47 and 2.49 (×2) Å and 1 Mo at 2.89 Å. Its moments are opposed (a broken-symmetry state), so this isn't a true gap between multiplets."}, {"higher_by_eV": {"HSE06": 0.14}, "net_spin_μB": 1, "structure": "One Cu lies 1.72 Å beyond the sheet's outer plane of atoms, in a hollow, with 3 Te at 2.66 Å."}]}, {"charge": -1, "method": "HSE06", "net_spin_μB": 0, "structure": "One Cu lies 1.20 Å beyond the sheet's outer plane of atoms, in line with a site of Mo along the normal, with 3 Te at 2.50 Å and 1 Mo at 2.93 Å.", "largest_moments_μB": ["Mo 0.86", "Mo 0.84", "Mo -0.76", "Mo -0.61", "Mo -0.22", "Mo -0.17", "Cu -0.09"], "Bader_charges_e": ["Cu +0.20"], "one_electron_levels_in_the_gap_eV": {"HSE06": ["0.51: up, filled, 70% on Mo, 30% on Te", "0.19: down, filled, 69% on Mo, 31% on Te", "0.84: down, filled, 70% on Mo, 23% on Te, 7% on Cu"], "r²SCAN+rVV10 with spin–orbit coupling": ["0.12: filled", "0.66: filled", "0.79: filled"]}, "charge_correction_eV": 0.61, "nearest_atoms": ["Cu 0.00 0.00 3.04", "Te 1.86 -1.07 1.78", "Te -0.01 2.18 1.83", "Te -1.90 -1.09 1.84", "Mo -0.06 0.02 0.12"], "next_states_found": [{"higher_by_eV": {"HSE06": 0.05}, "net_spin_μB": 2, "structure": "One Cu lies 1.24 Å beyond the sheet's outer plane of atoms, in line with a site of Mo along the normal, with 3 Te at 2.49 and 2.51 (×2) Å and 1 Mo at 2.98 Å. Its moments are opposed (a broken-symmetry state), so this isn't a true gap between multiplets."}, {"higher_by_eV": {"HSE06": 0.39}, "net_spin_μB": 0, "structure": "One Cu lies 1.15 Å beyond the sheet's outer plane of atoms, in line with a site of Mo along the normal, with 3 Te at 2.49 (×2) and 2.50 Å and 1 Mo at 2.87 Å."}]}], "lowest_neutral_shapes_of_the_search": [{"method": "r²SCAN+rVV10, roughly, in the small cell", "above_the_lowest_eV": 0.0, "net_spin_μB": 1, "structure": "One Cu lies 1.21 Å beyond the sheet's outer plane of atoms, in line with a site of Mo along the normal, with 3 Te at 2.47 Å and 1 Mo at 2.95 Å."}, {"method": "r²SCAN+rVV10, roughly, in the small cell", "above_the_lowest_eV": 0.19, "net_spin_μB": 1, "structure": "One Cu lies 1.55 Å beyond the sheet's outer plane of atoms, in a hollow, with 3 Te at 2.56 and 2.58 (×2) Å."}], "the_same_neutral_atoms_as_another_defect": {"lower_by_eV": {"HSE06": -0.03, "r²SCAN+rVV10": 0.4}, "method": "HSE06", "net_spin_μB": 1, "structure": "One Cu lies 0.82 Å from the sheet's middle plane, in a hollow, with 6 Te at 2.44, 2.46 (×2), 3.14, 3.21 and 3.23 Å and 3 Mo at 2.45 Å."}, "run_times": ["r²SCAN+rVV10 single point in our DFT code (36 atoms): 14 s on 4 vCPUs (AMD EPYC).", "r²SCAN+rVV10 rough relaxations of the search, up to eight in turn, in our DFT code, 22 runs (37 atoms): 32 to 4,724 s each on 4 vCPUs (AMD EPYC, Intel Xeon).", "relaxations with a learned potential, and not DFT (37 atoms): 12 s on one shared H100.", "relaxations with the learned potential PET-MAD, and not DFT (37 atoms): 69 s on 16 vCPUs (AMD EPYC).", "r²SCAN+rVV10 single point in our DFT code, 6 runs (108 to 109 atoms): 43 to 261 s each on 16 vCPUs (AMD EPYC, Intel Xeon).", "r²SCAN+rVV10 relaxation in our DFT code, 13 runs (109 atoms): 94 to 1,129 s each on 16 vCPUs (AMD EPYC, Intel Xeon).", "HSE06 single point in our DFT code (108 atoms): 14 s on one H100.", "HSE06 relaxation in our DFT code, 8 runs (109 atoms): 13 to 51 s each on one H200.", "HSE06 relaxation in our DFT code, 3 runs (109 atoms): 689 to 3,025 s each on 16 vCPUs (Intel Xeon).", "r²SCAN+rVV10 search for a lower electronic state in our DFT code, 5 runs (109 atoms): 485 to 698 s each on 16 vCPUs (AMD EPYC).", "HSE06 search for a lower electronic state in our DFT code, 3 runs (109 atoms): 54 to 67 s each on one H200.", "screened hybrid single point in our DFT code (108 atoms): 31 s on one H200.", "screened hybrid single point with a search for a lower electronic state in our DFT code, 3 runs (109 atoms): 53 to 138 s each on one H200.", "rev-vdW-DF2 single point in our DFT code (108 atoms): 26 s on 16 vCPUs (AMD EPYC).", "rev-vdW-DF2 relaxation with a search for a lower electronic state in our DFT code, 4 runs (109 atoms): 100 to 473 s each on 16 vCPUs (AMD EPYC).", "r²SCAN+rVV10 spin–orbit single point in our DFT code (108 atoms): 15 s on one H200.", "r²SCAN+rVV10 spin–orbit single point with a search for a lower electronic state in our DFT code, 2 runs (109 atoms): 25 to 67 s each on one H100.", "HSE06 search for a lower electronic state in our DFT code, 3 runs (109 atoms): 59 to 62 s each on one H100.", "r²SCAN+rVV10 spin–orbit single point with a search for a lower electronic state in our DFT code, 2 runs (109 atoms): 49 to 57 s each on one H200.", "screened hybrid single point with a search for a lower electronic state in our DFT code (109 atoms): 161 s on one H100."]}